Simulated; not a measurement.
{"formula": "WH", "space_group": "P6_3/mmc", "property": "Seebeck coefficient against doping and temperature", "of": {"carriers": "holes"}, "method": {"name": "Boltzmann equation at a constant relaxation time, on r²SCAN's bands with spin–orbit coupling", "program": "The DFT code and BoltzTraP2 26.3.1", "known_error": "In our tests on six undoped semimetals at 300 K, it had the wrong sign in four, and missed the measured coefficients by 9 to 177 μV/K. In later tests with the DFT code on ScAs and WSi₂, whose bands overlap by over 1 eV, it had the right signs, and missed their small coefficients by up to 7 μV/K. Our only test on a doped crystal whose bands overlap by over 0.1 eV in r²SCAN was Cu₃SbSe₄, which is really a semiconductor, and there it missed measured coefficients by up to 340 μV/K."}, "notes": ["Each mass is that of one parabolic band with as many holes and the same conductivity or Seebeck coefficient. Those are of the holes alone, and count the undoped crystal's own among them.", "The values without an axis are for grains of all orientations side by side.", "While one sign of carrier conducts, the coefficient depends on how the relaxation time changes with energy, and not on its length. The second set of values has scattering in proportion to the density of states, which in doped crystals missed measurements by more, nearly always falling short, and sometimes had the wrong sign. Among undoped semimetals it had the measured sign in CoSi, NbP, NbAs, TaAs and ScAs, but on r²SCAN's bands not in Fe₂VAl.", "Doping only moves the Fermi level in the static crystal's bands, which is crude at 10²¹ per cm³. Phonon drag and polarons are left out, and whether the crystal can be so doped or so heated isn't calculated."], "caution": "Some of these results are doubtful; see the notes after them.", "structure": {"cell": {"a": 2.927, "c": 4.734}, "sites": [["W", "2c", "1/3", "2/3", 0.25], ["H", "2a", 0, 0, 0]], "relaxed_in": "r²SCAN", "starting_structure": "a calculated one from the Open Quantum Materials Database"}, "values": {"net_doping_per_cm3": [1e+18, 1e+19, 1e+20, 1e+21], "seebeck_coefficient_microvolt_per_K": {"300 K": [0, 0, 1, 3], "600 K": [2, 2, 2, 5], "900 K": [3, 3, 3, 5]}, "seebeck_coefficient_with_scattering_by_density_of_states_microvolt_per_K": {"300 K": [7, 7, 7, 4], "600 K": [5, 5, 4, 2], "900 K": [-4, -4, -4, -5]}, "seebeck_coefficient_by_axis_microvolt_per_K": {"a": {"300 K": [-4, -4, -4, 0], "600 K": [-5, -5, -5, -1], "900 K": [-5, -5, -4, 0]}, "c": {"300 K": [3, 3, 3, 5], "600 K": [6, 6, 6, 8], "900 K": [7, 7, 7, 9]}}, "conductivity_over_relaxation_time_1e18_per_ohm_m_s": {"300 K": [370, 370, 370, 370], "600 K": [380, 380, 380, 380], "900 K": [390, 390, 390, 390]}, "conductivity_over_relaxation_time_by_axis_1e18_per_ohm_m_s": {"a": {"300 K": [210, 210, 210, 210], "600 K": [220, 220, 220, 210], "900 K": [220, 220, 220, 220]}, "c": {"300 K": [680, 680, 680, 700], "600 K": [700, 700, 700, 710], "900 K": [710, 710, 710, 720]}}, "undoped_seebeck_coefficient_microvolt_per_K": {"300 K": 0, "600 K": 2, "900 K": 3}, "undoped_seebeck_coefficient_with_scattering_by_density_of_states_microvolt_per_K": {"300 K": 7, "600 K": 5, "900 K": -4}, "undoped_seebeck_coefficient_by_axis_microvolt_per_K": {"a": {"300 K": -4, "600 K": -5, "900 K": -5}, "c": {"300 K": 3, "600 K": 6, "900 K": 7}}, "undoped_conductivity_over_relaxation_time_1e18_per_ohm_m_s": {"300 K": 370, "600 K": 380, "900 K": 390}, "undoped_conductivity_over_relaxation_time_by_axis_1e18_per_ohm_m_s": {"a": {"300 K": 210, "600 K": 220, "900 K": 220}, "c": {"300 K": 680, "600 K": 700, "900 K": 710}}, "undoped_carriers_of_each_sign_per_cm3": {"300 K": 4.9e+21, "600 K": 5.1e+21, "900 K": 5.4e+21}, "fermi_level_below_the_valence_band_top_eV": {"300 K": [0.6, 0.6, 0.61, 0.64], "600 K": [0.61, 0.61, 0.61, 0.64], "900 K": [0.6, 0.6, 0.61, 0.64]}, "conductivity_mass_in_electron_masses": {"300 K": [0.55, 0.55, 0.55, 0.58], "600 K": [0.56, 0.56, 0.57, 0.6], "900 K": [0.59, 0.59, 0.59, 0.62]}, "seebeck_mass_in_electron_masses": {"300 K": [1.2, 1.2, 1.2, 1.3], "600 K": [1.2, 1.2, 1.2, 1.3], "900 K": [1.2, 1.2, 1.2, 1.3]}, "highest_power_factor_over_relaxation_time_1e10_W_per_m_K2_s": {"300 K": 0.41, "600 K": 0.77, "900 K": 1.1}, "doping_at_that_power_factor_per_cm3": {"300 K": 1e+21, "600 K": 1e+21, "900 K": 1e+21}, "seebeck_coefficient_at_that_power_factor_microvolt_per_K": {"300 K": 3, "600 K": 5, "900 K": 5}, "overlap_of_these_bands_eV": 1.61}, "ground_state": {"method": "r²SCAN", "program": "dft", "energy_above_hull_meV_per_atom": 191, "magnetic_order": "none"}, "notes_on_the_results": {"notes": ["The undoped crystal's own electrons and holes change the coefficient by 10 μV/K or more up to 10²¹ per cm³ at 300 K, up to 10²¹ at 600 K and up to 10²¹ at 900 K, and the second set's often at heavier doping and lower temperature too. Those values hang on the overlap, and on giving electrons and holes the same relaxation time. r²SCAN can close a real gap.", "The bands have an overlap of 1.61 eV, against an overlap of 2.01 eV without spin–orbit coupling. A narrow gap or an overlap can change much with the method, and these results with it.", "Within 0.3 eV of their top, the valence bands have maxima at a point near k = (0.45, 0.1, 0.5) (6 valleys) and at L (3 valleys, 0.02 eV lower). Here k is in the reciprocal axes of the conventional cell. Valleys with a barrier of under 15 meV between them count as one.", "BoltzTraP2 interpolated the bands from 598 k-points that symmetry leaves distinct, and misses further points in and around the overlap by about 11 meV.", "If the real crystal has a gap, even HSE06 may leave it too narrow or closed, since the structure was relaxed without one, which can move the bonds that set it.", "The undoped values hang on the overlap, and the coefficient above all on the assumption that electrons and holes have the same relaxation time. At 900 K the two sets disagree even in its sign, so the bands alone don't settle it.", "The highest power factor is sought among the dopings of 10¹⁷ to 10²¹ per cm³ that give the coefficient the carriers' own sign, and leave the Fermi level within 0.5 eV of the overlap. At 300, 600 and 900 K it is still rising at one of those limits. At 300, 600 and 900 K its coefficient is under 100 μV/K in size, so the carriers' own conduction of heat would leave a poor thermoelectric."]}, "run_times": {"this_property": ["r²SCAN+SOC single point with band energies (4 atoms, 1,764 k-points, bands at 105 k-points): 13 s on 4 vCPUs (Intel Xeon).", "r²SCAN+SOC single point with band energies, 2 runs (4 atoms, 1,764 k-points): 6 s (bands at 272 k-points) and 7 s (bands at 245 k-points) on 16 vCPUs (Intel Xeon).", "BoltzTraP2, band interpolation and Boltzmann transport (4 atoms, 7 bands, 598 irreducible k-points): 20 s on 4 vCPUs (AMD EPYC).", "BoltzTraP2, band interpolation and search for valleys (4 atoms, 7 bands, 598 irreducible k-points): 11 s on 4 vCPUs (AMD EPYC).", "Together these used 6.4 vCPU-minutes."]}}